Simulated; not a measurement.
{"material": "amorphous SiO₂/largely crystalline HfO₂ with an oxide layer of 75% Mo and 25% Gd", "family": "dipole layers between amorphous silica and largely crystalline hafnia", "design": {"dopant": "Mo", "codopant": "Gd", "share": 25}, "added_cations_1e14_per_cm2": {"Gd": 1.81, "Mo": 5.44}, "method": "Learned potentials made this structure. NEP89 quenched the two films, and PET-MAD relaxed them, and then, with every mass set to 25 u, melted the middle of the stack at 5000 K, held it at 3200 K for 4.5 ps, cooled it to 1400 K in 9 ps and then to 100 K, and relaxed it. r²SCAN in VASP at 420 eV (PAW, Γ point, dipole correction) then relaxed it for up to 12 steps, towards 0.12 eV/Å. Atoms tagged 0 stayed where the potentials put them, and those tagged 2 moved as one body. A threshold shift is the vacuum step of a blank, which is the same stack with a layer of HfO₂, less this stack's. The learned potential is poor for open 4f shells, so it melted Y in place of Gd, and only the DFT relaxation tells the two apart. There Gd is trivalent, with its 4f electrons held in the core, so their levels are left out of the gap. Our DFT code has no PAW file of Eu, Gd or Yb with 4f in the core, so VASP calculated these cells. The undoped ones are our DFT code's.", "check_against_measurements": "This method missed its check: for six elements, differences between mean shifts were 0.32 V off, where 0.25 was allowed and predicting no change gives 0.44. That supports a large change's direction, and not its size. The other quantities are unchecked. Measured with Gd alone, in other stacks: about −0.35 V from a cap of unknown dose, though +0.11 V without the gate's silicon overlayer (Caraveo-Frescas et al., Applied Physics Letters, 2012). No measured shift was compared for Mo.", "limits": "There is no silicon channel, gate metal or fixed charge, and the layer was put at the interface by hand. The potentials have no explicit long-range electrostatics. PET-MAD's energies favour large dipoles more than r²SCAN's do, so it probably exaggerates differences between layers. The slab's free faces can set its gap. The melt's height is fixed by an assumed volume for each oxide, which the added thickness mostly repeats.", "note": "This is one small glass. Its step scatters from glass to glass by 0.6 to 1.2 V, depending on the layer, so only the mean of many is a prediction. A state's shares are of its weight inside VASP's PAW spheres, and another division would give other shares.", "zero_of_the_shifts": "The blank only adds HfO₂ to HfO₂, which should shift nothing, yet its vacuum step lies 0.26 ± 0.05 V from that of the stack with no layer, for an unknown cause. So the zero of these shifts is unsure by about that much, and those from the blank were mostly more negative than the measured ones.", "threshold_shift_of_all_cells_V": {"mean": -0.372, "standard_error": 0.076, "cells": 127, "mean_from_the_stack_with_no_layer": -0.111}, "r2SCAN": {"vacuum_step_hafnia_less_silica_eV": -0.725, "slab_gap_eV": 2.213, "highest_filled_state_shares": {"Si": 0.0, "O": 0.95, "Hf": 0.05, "Mo": 0.0, "Gd": 0.0}, "lowest_empty_state_shares": {"Si": 0.0, "O": 0.24, "Hf": 0.05, "Mo": 0.69, "Gd": 0.02}, "threshold_shift_V": -1.07, "largest_force_left_eV_per_angstrom": 0.275, "dopants": {"Gd": {"effective_coordination_number": 5.89, "oxygen_bond_angstrom": 2.277, "share_of_its_oxygens_on_Si": 0.08, "share_of_its_oxygens_on_Hf": 0.69}, "Mo": {"effective_coordination_number": 4.1, "oxygen_bond_angstrom": 1.807, "share_of_its_oxygens_on_Si": 0.0, "share_of_its_oxygens_on_Hf": 0.43}}, "Si_O_Si_bridges": 48, "oxygens_on_one_Si": 0, "O_O_bonds": 0}, "structure_from_the_learned_potentials": {"cell_angstrom": [10.5, 10.5, 30.0], "elements": "Si O O Si O O Si O O O O O O O O O O O Si Si O Si O O O O Si Si O O Si O O Si Si O Si O Si Si O O O O Si Si O O O O O O O Si Si O O O Si Si Si O O Si O O O Si O O O Si O O O O Hf O O O O Hf O O O O Hf O O O O O O Hf O Hf O O Hf O O O O Hf Hf Hf Hf Hf O Hf Hf Hf Hf O Hf Hf Hf O Hf O O O O Hf O Hf O O O O O O O O O O Hf O O Hf O Hf O O Mo O O O O O O Mo Mo O O O O O O O O Mo O O O Gd O O O O Mo Gd Mo", "tags": "00100110100011011001000010011011101100100111100001101101110010010111010111121121111211222212122221221222112121112122112211122111221212221122211211111111111111111111111111111", "positions_angstrom": [[9.808, 4.388, 5.841], [6.827, 3.411, 7.635], [9.73, 6.653, 11.911], [0.954, 9.727, 6.288], [6.502, 7.398, 5.292], [4.895, 6.728, 9.71], [2.999, 4.511, 9.005], [2.878, 5.903, 8.197], [8.621, 7.625, 9.623], [0.759, 0.532, 5.303], [5.803, 4.938, 5.844], [9.678, 7.114, 7.296], [6.492, 4.982, 14.528], [4.37, 1.069, 11.399], [9.866, 4.404, 7.456], [3.03, 8.351, 9.041], [9.702, 1.291, 11.894], [4.779, 7.23, 7.13], [6.358, 0.833, 6.276], [8.697, 0.236, 11.025], [8.28, 4.0, 5.447], [10.03, 7.358, 5.733], [0.396, 3.266, 5.348], [7.738, 0.859, 7.175], [6.337, 4.47, 9.95], [0.888, 8.255, 5.607], [6.811, 3.658, 6.038], [9.699, 7.888, 10.835], [2.43, 9.874, 11.089], [4.859, 0.7, 6.993], [10.461, 4.032, 8.889], [3.105, 7.292, 11.486], [6.092, 2.95, 12.044], [3.263, 0.778, 7.427], [5.825, 3.388, 8.88], [3.286, 4.826, 10.579], [3.914, 7.117, 8.473], [10.159, 9.804, 7.31], [5.892, 1.599, 11.157], [6.037, 6.415, 6.488], [4.265, 3.652, 8.454], [10.494, 3.847, 12.029], [5.975, 1.932, 9.57], [1.567, 3.828, 8.812], [4.172, 6.122, 11.052], [0.844, 1.93, 6.153], [7.196, 6.24, 7.646], [6.655, 10.052, 5.295], [10.175, 5.834, 5.166], [1.737, 1.884, 11.161], [9.908, 5.192, 9.883], [2.39, 1.992, 6.716], [0.734, 8.064, 10.338], [2.931, 0.848, 10.655], [7.415, 8.677, 5.69], [9.146, 9.261, 11.535], [10.046, 2.7, 9.746], [3.128, 0.949, 9.043], [9.21, 0.554, 7.822], [8.287, 7.394, 8.065], [0.202, 2.43, 11.203], [6.299, 2.237, 5.432], [8.869, 8.301, 5.045], [2.316, 8.372, 10.521], [10.222, 1.77, 7.353], [8.006, 4.753, 11.887], [7.15, 0.575, 11.435], [6.45, 4.471, 11.575], [7.6, 8.695, 7.332], [8.974, 0.339, 9.426], [2.43, 9.941, 6.956], [9.526, 5.096, 11.475], [6.283, 2.572, 20.919], [0.909, 8.265, 19.346], [6.234, 5.384, 21.282], [6.256, 8.891, 24.944], [1.482, 1.746, 17.399], [4.59, 8.076, 19.281], [2.758, 8.894, 24.945], [9.782, 0.096, 21.1], [9.806, 5.326, 21.264], [9.692, 9.222, 19.593], [7.65, 0.288, 19.24], [4.502, 6.489, 22.941], [6.199, 1.279, 17.309], [2.744, 5.342, 21.294], [4.5, 2.491, 24.517], [9.754, 6.452, 24.902], [1.004, 9.213, 23.132], [2.754, 3.639, 24.955], [8.107, 5.354, 19.375], [6.252, 1.198, 24.888], [1.544, 2.505, 15.349], [2.754, 10.328, 23.412], [0.996, 1.243, 22.932], [6.256, 10.329, 23.415], [4.5, 1.238, 22.932], [1.297, 0.358, 19.029], [9.755, 10.333, 23.418], [9.756, 8.896, 24.95], [9.948, 2.057, 17.034], [4.505, 9.211, 23.126], [8.004, 1.242, 22.936], [4.506, 7.745, 24.522], [1.045, 1.494, 20.763], [7.991, 1.549, 20.811], [1.002, 2.491, 24.522], [2.744, 4.15, 19.477], [6.249, 3.64, 24.945], [1.006, 6.763, 20.843], [7.976, 6.715, 20.853], [9.8, 4.214, 19.482], [8.007, 7.745, 24.523], [1.297, 5.217, 15.038], [6.252, 5.079, 23.421], [2.753, 5.08, 23.428], [4.491, 6.674, 20.82], [0.965, 2.844, 19.104], [1.005, 7.747, 24.527], [9.752, 1.2, 24.893], [2.75, 3.448, 17.39], [2.684, 0.099, 21.242], [2.762, 7.86, 20.99], [9.754, 5.082, 23.428], [8.008, 6.491, 22.94], [2.832, 9.245, 19.471], [9.709, 7.84, 21.115], [6.272, 0.069, 21.333], [8.005, 3.965, 23.135], [8.008, 9.214, 23.13], [9.735, 2.652, 20.927], [2.754, 6.452, 24.898], [3.84, 5.413, 15.704], [2.75, 1.198, 24.883], [1.003, 3.966, 23.14], [6.257, 6.449, 24.893], [6.184, 9.249, 19.754], [9.287, 10.126, 17.646], [4.5, 3.962, 23.13], [8.002, 2.493, 24.522], [9.752, 3.642, 24.954], [4.51, 1.449, 20.817], [2.78, 2.648, 20.9], [1.0, 6.494, 22.944], [2.68, 4.029, 15.081], [0.815, 0.05, 15.932], [5.943, 3.934, 17.195], [4.53, 0.038, 19.422], [6.24, 7.866, 21.188], [6.259, 6.756, 16.676], [2.691, 8.843, 17.423], [4.669, 2.171, 17.146], [1.536, 8.802, 16.054], [8.778, 6.422, 15.185], [2.383, 8.505, 14.625], [8.087, 1.059, 15.722], [9.54, 3.839, 14.869], [8.23, 2.644, 18.834], [3.395, 0.93, 17.13], [7.949, 8.207, 19.329], [5.356, 5.61, 12.044], [5.682, 5.322, 15.98], [4.371, 5.333, 19.29], [4.395, 2.769, 15.491], [3.067, 3.876, 13.464], [10.036, 1.737, 14.798], [1.066, 5.372, 19.352], [0.425, 7.445, 16.283], [4.486, 2.682, 19.026], [9.808, 4.879, 17.406], [8.362, 1.132, 17.48], [6.285, 4.159, 19.386], [9.974, 5.373, 15.719]]}, "structure_after_r2SCAN": {"cell_angstrom": [10.5, 10.5, 30.0], "elements": "Si O O Si O O Si O O O O O O O O O O O Si Si O Si O O O O Si Si O O Si O O Si Si O Si O Si Si O O O O Si Si O O O O O O O Si Si O O O Si Si Si O O Si O O O Si O O O Si O O O O Hf O O O O Hf O O O O Hf O O O O O O Hf O Hf O O Hf O O O O Hf Hf Hf Hf Hf O Hf Hf Hf Hf O Hf Hf Hf O Hf O O O O Hf O Hf O O O O O O O O O O Hf O O Hf O Hf O O Mo O O O O O O Mo Mo O O O O O O O O Mo O O O Gd O O O O Mo Gd Mo", "tags": "00100110100011011001000010011011101100100111100001101101110010010111010111121121111211222212122221221222112121112122112211122111221212221122211211111111111111111111111111111", "positions_angstrom": [[9.808, 4.388, 5.841], [6.827, 3.411, 7.635], [9.709, 6.638, 11.912], [0.954, 9.727, 6.288], [6.502, 7.398, 5.292], [4.892, 6.714, 9.707], [2.993, 4.504, 8.999], [2.878, 5.903, 8.197], [8.607, 7.634, 9.624], [0.759, 0.532, 5.303], [5.803, 4.938, 5.844], [9.678, 7.114, 7.296], [6.424, 4.47, 14.124], [4.358, 0.992, 11.37], [9.866, 4.404, 7.456], [3.027, 8.352, 9.034], [9.7, 1.263, 11.85], [4.779, 7.23, 7.13], [6.358, 0.833, 6.276], [8.682, 0.204, 10.997], [8.28, 4.0, 5.447], [10.03, 7.358, 5.733], [0.396, 3.266, 5.348], [7.738, 0.859, 7.175], [6.313, 4.424, 10.014], [0.888, 8.255, 5.607], [6.811, 3.658, 6.038], [9.691, 7.865, 10.833], [2.376, 9.855, 11.084], [4.859, 0.7, 6.993], [10.451, 4.039, 8.886], [3.093, 7.28, 11.456], [6.076, 2.866, 12.029], [3.263, 0.778, 7.427], [5.829, 3.382, 8.897], [3.269, 4.818, 10.571], [3.914, 7.117, 8.473], [10.159, 9.804, 7.31], [5.871, 1.542, 11.127], [6.037, 6.415, 6.488], [4.265, 3.652, 8.454], [10.514, 3.855, 11.967], [5.959, 1.9, 9.545], [1.556, 3.825, 8.813], [4.163, 6.107, 11.047], [0.844, 1.93, 6.153], [7.196, 6.24, 7.646], [6.655, 10.052, 5.295], [10.175, 5.834, 5.166], [1.701, 1.847, 11.113], [9.88, 5.201, 9.865], [2.39, 1.992, 6.716], [0.718, 8.029, 10.32], [2.909, 0.816, 10.644], [7.415, 8.677, 5.69], [9.166, 9.251, 11.545], [10.008, 2.7, 9.721], [3.117, 0.93, 9.038], [9.21, 0.554, 7.822], [8.287, 7.394, 8.065], [0.19, 2.434, 11.167], [6.299, 2.237, 5.432], [8.869, 8.301, 5.045], [2.298, 8.354, 10.506], [10.222, 1.77, 7.353], [8.006, 4.711, 11.879], [7.136, 0.514, 11.395], [6.428, 4.419, 11.666], [7.6, 8.695, 7.332], [8.975, 0.31, 9.414], [2.43, 9.941, 6.956], [9.506, 5.082, 11.457], [6.316, 1.744, 20.522], [0.957, 7.462, 18.953], [6.268, 4.588, 20.875], [6.289, 8.097, 24.521], [1.498, 0.958, 17.008], [4.606, 7.279, 18.894], [2.79, 8.1, 24.522], [9.806, -0.709, 20.679], [9.866, 4.516, 20.875], [9.74, 8.401, 19.204], [7.636, -0.507, 18.835], [4.535, 5.694, 22.518], [6.228, 0.561, 16.919], [2.786, 4.535, 20.889], [4.533, 1.696, 24.094], [9.787, 5.658, 24.479], [1.037, 8.419, 22.709], [2.787, 2.845, 24.532], [8.178, 4.549, 19.01], [6.284, 0.403, 24.465], [1.533, 1.779, 14.99], [2.787, 9.534, 22.989], [1.029, 0.448, 22.509], [6.289, 9.534, 22.992], [4.533, 0.444, 22.509], [1.35, -0.433, 18.626], [9.788, 9.538, 22.995], [9.789, 8.102, 24.527], [9.971, 1.264, 16.694], [4.538, 8.417, 22.703], [8.037, 0.447, 22.513], [4.539, 6.95, 24.099], [1.088, 0.69, 20.361], [8.025, 0.73, 20.418], [1.034, 1.696, 24.099], [2.789, 3.345, 19.11], [6.282, 2.845, 24.522], [1.049, 5.959, 20.443], [8.007, 5.922, 20.453], [9.859, 3.41, 19.129], [8.04, 6.95, 24.1], [1.305, 4.481, 14.757], [6.285, 4.285, 22.998], [2.786, 4.286, 23.005], [4.528, 5.869, 20.414], [1.023, 2.05, 18.721], [1.038, 6.952, 24.104], [9.785, 0.406, 24.47], [2.8, 2.659, 16.998], [2.712, -0.716, 20.828], [2.797, 7.052, 20.591], [9.787, 4.288, 23.006], [8.04, 5.696, 22.517], [2.868, 8.445, 19.096], [9.752, 7.021, 20.703], [6.304, -0.751, 20.919], [8.038, 3.17, 22.712], [8.041, 8.419, 22.707], [9.774, 1.832, 20.524], [2.787, 5.657, 24.475], [3.827, 4.716, 15.448], [2.783, 0.403, 24.46], [1.036, 3.172, 22.717], [6.29, 5.654, 24.47], [6.21, 8.439, 19.344], [9.331, 9.334, 17.296], [4.532, 3.167, 22.707], [8.035, 1.699, 24.099], [9.784, 2.847, 24.531], [4.556, 0.643, 20.409], [2.821, 1.83, 20.513], [1.033, 5.699, 22.521], [2.682, 3.305, 14.781], [0.862, -0.712, 15.603], [5.961, 3.212, 16.758], [4.558, -0.763, 19.019], [6.27, 7.056, 20.766], [6.212, 6.086, 16.414], [2.727, 8.051, 17.028], [4.662, 1.402, 16.745], [1.535, 8.043, 15.701], [8.69, 5.707, 14.986], [2.34, 7.742, 14.247], [8.113, 0.24, 15.358], [9.549, 3.177, 14.57], [8.264, 1.834, 18.456], [3.404, 0.145, 16.73], [7.988, 7.417, 18.944], [5.317, 5.583, 12.055], [5.665, 4.666, 15.654], [4.398, 4.531, 18.893], [4.384, 2.021, 15.089], [3.095, 3.239, 13.156], [9.978, 1.048, 14.425], [1.117, 4.559, 18.973], [0.396, 6.681, 15.936], [4.5, 1.89, 18.635], [9.851, 4.126, 17.098], [8.375, 0.33, 17.123], [6.341, 3.349, 18.98], [9.971, 4.711, 15.45]]}, "run_times": ["melt and quench of 2 cells with the learned potential PET-MAD, 64 runs (173 atoms): 2,677 to 6,083 s each on 4 vCPUs (AMD EPYC, Intel Xeon).", "r²SCAN relaxation in VASP, 128 runs (173 atoms): 1,698 to 10,120 s each on 16 vCPUs (AMD EPYC, Intel Xeon).", "HSE06 single point in VASP, 4 runs (173 atoms): 1,449 to 2,208 s each on 16 vCPUs (AMD EPYC, Intel Xeon)."]}